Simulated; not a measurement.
{"formula": "Y5Ga3", "space_group": "C2/m", "property": "surface energy and work function", "of": {"face": "(0 2 1)", "termination": "Y, with Y at 0.55 Å and Ga at 0.89 Å beneath it as cut"}, "method": {"name": "r²SCAN on a slab", "program": "dft", "known_error": "In our r²SCAN tests on four faces of Fe and Ni, work functions were 0.25 to 1.0 eV too low, and Fe's mean surface energy matched measurement; other magnets' are untested."}, "notes": ["Those differ slightly, which adds to the error of any difference between the runs, and can by itself fail a check.", "The slab was started in the crystal's magnetic order, and no other was tried at the face.", "The surface stress is rough: in our test on one face of a metal, it went from 0.8 to 1.9 N/m with the mesh and the thickness.", "The cut parts a slightly buckled plane of atoms, and a face that ends in the whole plane can have very different values.", "The cut breaks 18.7 Y–Y (3.36 to 3.94 Å) and 11.7 Y–Ga (3.03 to 3.28 Å) bonds per nm², for the two new faces together.", "The slab is bare and stoichiometric. A learned potential (PET-OMat) chose its cut and starting positions, from which r²SCAN relaxed it. A reconstruction may have been missed, and no other thickness was tried."], "caution": "The crystal's structure or ground state is in some doubt; see the notes after the results.", "values": {"surface_energy_J_per_m2": 1.13, "work_function_eV": 3.01, "tensile_surface_stress_averaged_over_directions_N_per_m": 0.6, "outer_atoms_move_out_from_slab_middle_A": {"Y": -0.29}}, "structure": {"cell": {"a": 8.623, "b": 14.749, "c": 6.603, "beta": 91.55}, "sites": [["Y", "4g", 0, 0.1445, 0], ["Y", "4h", 0, 0.1866, 0.5], ["Y", "4i", 0.2691, 0, 0.2824], ["Y", "8j", 0.1288, 0.3787, 0.228], ["Ga", "4i", 0.0886, 0, 0.6834], ["Ga", "8j", 0.1991, 0.2981, 0.7918]], "relaxed_in": "r²SCAN", "starting_structure": "a calculated one from the Materials Cloud three-dimensional crystals database, as copied in the data set Massive Atomic Diversity", "slab": {"atoms": 48, "thickness_A": 14.8, "surface_cell": {"a": 8.62, "b": 10.72, "gamma": 67.3}}}, "ground_state": {"method": "r²SCAN", "program": "dft", "energy_above_hull_meV_per_atom": 16, "magnetic_order": "ferromagnetic", "kind_of_order_is_decided_in_this_method": false}, "notes_on_the_results": {"notes": ["The remaining notes are on the crystal's structure and ground state.", "Another structure of this formula, a measured one (COD 1528255) in space group P4/ncc, lies 6 meV per atom below the crystal.", "The magnetic order is undecided, since a rougher run with opposed spins, which are slight within the atomic spheres, ended near or below parallel spins and wasn't followed up. DFT often gives a metal weak moments that the real one lacks, so this one's may not be real."]}, "run_times": {"this_property": ["The learned potential PET-OMat, first guess at the structure, which DFT may not use (16 atoms): 8 s on 4 vCPUs (AMD EPYC).", "The learned potential PET-OMat, screening and relaxations of candidate slabs, 3 runs (at most 96 atoms): from 79 s (1 face) to 5.9 min (15 faces) on 16 vCPUs, summing to 9.2 min.", "r²SCAN relaxation in a fixed cell, 3 runs (spin-polarised, cell with vacuum, 6 steps): from 6.4 min (32 atoms, 30 k-points) to 12 min (48 atoms, 20 k-points) on 16 vCPUs (AMD EPYC), summing to 26 min.", "r²SCAN single point (48 atoms, 42 k-points, spin-polarised, cell with vacuum): 11 min on 32 vCPUs (AMD EPYC).", "r²SCAN single point, 2 runs (32 atoms, 63 k-points, spin-polarised, cell with vacuum): 8.8 to 8.9 min each on 16 vCPUs (AMD EPYC).", "r²SCAN single point, 5 runs (16 atoms, spin-polarised): from 14 min (567 k-points) to 30 min (588 k-points) on 16 vCPUs (AMD EPYC), summing to 1.7 h.", "Together these used 48 vCPU-hours.", "These runs were for 3 cuts of its faces together."]}}